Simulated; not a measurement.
{"formula": "BiO(IO3)", "space_group": "Pca2_1", "property": "point defect", "of": {"defect": "Sn on Bi's site"}, "method": {"name": "r²SCAN+rVV10 supercell at one k-point, searched from several starting structures in PBEsol, relaxed in VASP, given its energies by single points in our DFT code, corrected for its size, and set against HSE06's band edges", "program": "VASP 6.6.1 for the supercells' structures, with our DFT code for their energies, our DFT code for the band edges and the permittivity, and pydefect 0.10.1 for the correction", "known_error": "Twenty donors' levels were 0.15 eV from measured ones on average, but the seven deeper than 0.1 eV were 0.4 off and the worst 1.4; formation energies were 0.5 eV off for Schottky and Frenkel pairs, nearly all in halides, and a like calculation of neutral oxygen vacancies was 0.8 eV off. All those tests but the oxygen vacancies' had VASP's energies for the supercells, and not our DFT code's. The cells weren't relaxed again in our DFT code, which would usually change the energies only slightly. A capture's relaxation and emission peak are more sensitive to that."}, "notes": ["Charges from +1 to −1 were calculated, in a supercell of 96 atoms whose images lie 11.4 Å apart. There, at one mean-value k-point, away from Γ, VASP relaxed nine defect structures with PBEsol, and then, with r²SCAN+rVV10, the best at each charge that the defect held. A relaxation stops, often at its first step in the second functional, once it is predicted to gain under 4 meV more in the first or 8 meV in the second, and that gain is counted. One that runs out of steps may have up to 50 meV left. The size correction (after Kumagai and Oba) uses a static permittivity of 17 to 41 by axis.", "Only the nearest neighbours are listed, so longer bonds may be left out. In such a compound of Bi, HSE06's gap may be too wide as well as too narrow, and the levels' depths err with it. The edges' error also passes into the formation energies of charged states, and of those with a shallow or localised carrier.", "The remaining notes are on the crystal's structure and ground state.", "Without spin–orbit coupling, a wide gap in r²SCAN+rVV10 of an oxide of Bi is typically within about 10% of the measured edge of absorption.", "With spin–orbit coupling a gap in r²SCAN+rVV10 is usually too narrow, so it needn't be nearer the real one than the gap without."], "structure": {"cell": {"a": 5.621, "b": 11.016, "c": 5.702}, "sites": [["Bi", "4a", 0.016, 0.1102, 0], ["I", "4a", 0.0021, 0.368, 0.4776], ["O", "4a", 0.1177, 0.2189, 0.3859], ["O", "4a", 0.1531, 0.7017, 0.227], ["O", "4a", 0.2398, 0.001, 0.7359], ["O", "4a", 0.2418, 0.4315, 0.1342]], "relaxed_in": "r²SCAN+rVV10", "starting_structure": "a measured one from the Crystallography Open Database"}, "values": {"host_band_gap_eV": 3.54, "stable_charges": [1, -1], "further_charges_may_be_stable": true, "transition_levels": [{"charges": "+1/-1", "above_valence_band_eV": 2.34, "below_conduction_band_eV": 1.2}], "formation_energy_with_fermi_level_at_valence_band_top_eV": {"+1": 0.75, "0": 3.17, "-1": 5.43}, "formation_energy_with_fermi_level_in_mid_gap_eV": 2.52, "growth_for_these_energies": {"chemical_potentials_from_elements_at_0_K_eV": {"Sn": -5.43, "Bi": -2.97}, "in_equilibrium_with": ["I₂ gas at 1000 K and 1 bar", "solid Bi₄O₇ from the Materials Project", "solid Bi₂Sn₂O₇ from OQMD"]}, "capture_of_a_carrier": {"charge_before": -1, "captures": "hole", "zero_phonon_line_eV": 2.27, "relaxation_energy_eV": 1.04, "mean_phonon_energy_meV": 46, "huang_rhys_factor": 22.5, "classical_barrier_to_nonradiative_capture_eV": 0.36, "emission_peak_if_radiative_eV": 1.22, "emission_width_at_300_K_eV": 0.61}}, "ground_state": {"method": "r²SCAN+rVV10", "program": "our DFT code", "energy_above_hull_meV_per_atom": 0, "magnetic_order": "none"}, "notes_on_the_results": {"notes": ["Aligned by the mean electrostatic potential, HSE06's valence-band top lies 0.53 eV below r²SCAN+rVV10's, and its conduction-band bottom 0.27 eV above r²SCAN+rVV10's, whose gap is 2.74 eV with the supercell's settings. These values leave out spin–orbit coupling, which narrows the ground state's gap by 0.23 eV. Unless it is said below, a deep level stays put while those edges move, so its depth changes by that edge's shift.", "The formation energies and levels are from single points in our DFT code with r²SCAN+rVV10, at the same k-point, on the structures that VASP relaxed: the perfect cell's and the defect's at charges of +1, 0 and −1. The elements' energies are our DFT code's too, as the chemical potentials are. The structures, the spins, the orbitals that decide which states count and the relaxation that follows a capture are VASP's. So are r²SCAN's own gap and band edges above, and the energy by which the perfect crystal traps a carrier, which therefore compares only roughly with the energies here.", "The level (+1/−1) takes more than one electron at once, but there the charge 0 lies 0.07 eV higher, so near that a negative U isn't shown.", "At a charge of −1, it has 7 O at 2.32 to 2.87 Å, where Bi had 7 O at 2.27 to 2.76 Å. At a charge of +1, it has 7 O at 2.07 to 2.92 Å, where Bi had 7 O at 2.27 to 2.76 Å, and lies 0.3 Å off the site.", "By these energies the crystal can't form from I₂ and O₂ at 1000 K and 1 bar (−1.06 eV for I and −1.10 eV for O), so the growth that needs the least of those gases is taken, whether or not it is the best.", "At a charge of −1 the defect can capture a hole from the valence-band top, which frees 2.27 eV. The atoms then move, by 3.6 amu^½ Å in mass-weighted distance, and give 1.04 eV to phonons, so the emission peaks at 1.22 eV. Of that relaxation, 0.26 eV is the correction for the cell's size, mostly for the ions' polarisation beyond it. The motion and its forces are only those within the cell. By the forces that set off that motion, the phonons' mean energy is 46 meV, and so the Huang–Rhys factor is 23. That makes the band 0.52 eV wide at half its height in the cold, and 0.61 eV at 300 K. The two states' parabolas cross 0.36 eV up, which is the classical barrier to capture without light. Any error in HSE06's gap passes into these energies. This capture is at the level (0/−1), 2.27 eV above the valence-band top and 1.28 eV below the conduction-band bottom. That isn't among the levels above, since the state at a charge of 0 misses being stable by 0.07 eV where it comes nearest. In that state, with one unpaired electron and 47% of the atoms' spin on one Sn, it has 7 O at 2.15 to 2.89 Å, where Bi had 7 O at 2.27 to 2.76 Å. Stiff modes rule the phonons' mean energy, so the Huang–Rhys factor is a lower bound. The hole is taken from its band's edge, though by this method it first traps itself in this crystal, by 0.35 eV, which would lower the zero-phonon line by as much. In our tests in GaN, this method's emission peaks were 0.15 to 0.9 eV too low."]}, "run_times": {"this_property": ["Our DFT code, r²SCAN single point (24 atoms, 24 k-points): 15 s on 4 vCPUs (AMD EPYC).", "Our DFT code, r²SCAN single point (24 atoms, 120 k-points): 10 s on 16 vCPUs (AMD EPYC).", "Our DFT code, r²SCAN single point with band energies, 3 runs (24 atoms, 24 k-points): from 13 s (bands at 48 k-points) to 21 s (bands at 61 k-points) on 16 vCPUs, summing to 54 s.", "Our DFT code, HSE06 single point with band energies (24 atoms, 24 k-points, bands at 4 k-points): 2.8 min on 16 vCPUs (AMD EPYC).", "Our DFT code, r²SCAN single point with band energies (24 atoms, 75 k-points, bands at 4 k-points): 31 s on 4 vCPUs (AMD EPYC).", "Our DFT code, r²SCAN DFPT Γ-point phonons, permittivity and Born charges with their ground state (24 atoms, 24 k-points, further k-points of its own for the field's response): 1.8 min on 16 vCPUs (AMD EPYC).", "Our DFT code, r²SCAN DFPT Γ-point phonons with their ground state (24 atoms, 100 k-points): 3.3 min on 16 vCPUs (AMD EPYC).", "pydefect, finite-size charge corrections, 9 runs: 2 s each on 4 vCPUs (Intel Xeon), summing to 18 s.", "Our DFT code, r²SCAN+rVV10 single point, 4 runs (96 atoms, 1 k-point): from 2.2 min (charged cell) to 6.2 min (spin-polarised) on 4 vCPUs (Intel Xeon), summing to 14 min.", "Our DFT code, r²SCAN+rVV10 single point with band energies (24 atoms, 75 k-points, bands at 4 k-points): 58 s on 4 vCPUs (Intel Xeon).", "Its runs, timed or not, include those on the perfect crystal, and any on an element, but not those behind its hull of competing phases."]}}